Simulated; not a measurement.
{"formula": "SrLa2S2F4", "space_group": "I4/mmm", "property": "doping limits", "method": {"name": "r²SCAN supercells of the charged native defects, at one k-point, corrected for their size, and set against HSE06's band edges", "program": "VASP 6.6.1, with our DFT code for the band edges and the permittivity, and pydefect 0.10.1 for the correction", "known_error": "Where two crystals' limits differed by 0.75 eV or more, the one with the lower value had reached the higher measured carrier density in 26 of 26 p-type pairs, mostly against three oxides, and 36 of 47 n-type ones, and in wide gaps the limits can be too hopeful by 0.7 eV or more."}, "notes": ["The limits are from vacancies of Sr, La, S and F; interstitial Sr, La, S and F; the antisites F on S, F on Sr, F on La, S on Sr, S on La, Sr on F, Sr on S, La on F, La on S, La on Sr, S on F and Sr on La. Net charges are in brackets, with any spin. With its electrons paired, each is taken at its usual charges, or, if it has none, at growing charges of both signs, up to one that is too great for it, and beyond 4 only as far as its ions' full charges lead. Unpaired electrons are tried where one of those states has a level for them. A listed state needn't be the defect's stable one anywhere in the gap, and at a high charge may include carriers that the host traps beside it. The supercell has 81 atoms, and its images lie 12.2 Å apart. There, at one mean-value k-point, away from Γ, VASP relaxed 105 defect structures with PBEsol, and then, with r²SCAN, each defect's best at each charge that it held. A relaxation stops, often at its first step in the second functional, once it is predicted to gain under 4 meV more in the first or 8 meV in the second, and that gain is counted. One that runs out of steps may have up to 50 meV left. The size correction (after Kumagai and Oba) uses a static permittivity of 11.3 to 14.9 by axis.", "A limit is the Fermi level at which the first of these native defects costs nothing, and says nothing of whether a dopant dissolves or is shallow. The growth may be as rich in F as the element is at 0 K, and isn't limited by the hot gas.", "The remaining notes are on the crystal's structure and ground state.", "The gap in r²SCAN is typically 20 to 30% too narrow, by our tests."], "structure": {"cell": {"a": 4.062, "c": 19.747}, "sites": [["Sr", "2a", 0, 0, 0], ["La", "4e", 0, 0, 0.345], ["S", "4e", 0, 0, 0.1966], ["F", "8g", 0, 0.5, 0.0726]], "relaxed_in": "r²SCAN", "starting_structure": "a calculated one, made by putting other elements into a structure from the Materials Project or the Crystallography Open Database and relaxing it with the learned potential PET-OMat"}, "values": {"host_band_gap_eV": 2.75, "p_type_limit_above_valence_band_eV": 0.8, "n_type_limit_below_conduction_band_eV": -0.48, "growth_for_these_limits": "the best for each doping", "are_only_lower_bounds": true}, "ground_state": {"method": "r²SCAN", "program": "our DFT code", "energy_above_hull_meV_per_atom": 1, "magnetic_order": "none"}, "notes_on_the_results": {"notes": ["Aligned by the mean electrostatic potential, HSE06's valence-band top lies 0.33 eV below r²SCAN's, and its conduction-band bottom 0.18 eV above r²SCAN's, whose gap is 2.24 eV with the supercell's settings. The chemical potentials are bounded by the crystal's competing phases, calculated in our DFT code with r²SCAN at 0 K. Any lower form of its own formula is ignored.", "p-type limit: 0.80 eV, counted from the valence-band top into the gap. With the Fermi level there, La on Sr (+) costs nothing. This is in the growth that favours p-type doping most, with chemical potentials, counted from the elements at 0 K, of −4.93 eV for Sr, −6.48 eV for La, 0.00 eV for S and −3.90 eV for F, in equilibrium with elemental S, solid SrF₂ from the Materials Project, solid LaSF from the Materials Project and solid SrS from the Materials Project.", "In that growth, with the Fermi level at the valence-band top, the formation energies, in the order in which the donors would pin it, are −0.80 eV for La on Sr (+), −0.26 eV for F on S (+), −0.28 eV for the S vacancy (2+), 0.01 eV for the F vacancy (+), 0.43 eV for interstitial F (+), 2.97 eV for Sr on S (4+), 4.02 eV for La on S (5+), 3.23 eV for F on La (4+), 3.04 eV for Sr on F (3+), 1.05 eV for S on La (+), 4.52 eV for La on F (4+), 3.44 eV for interstitial La (3+), 2.42 eV for interstitial Sr (2+), 4.01 eV for F on La (3+, spin 1/2), 5.44 eV for La on S (4+, spin 1/2), 3.68 eV for F on La (2+), 6.30 eV for La on F (3+, spin 1/2), 7.15 eV for La on S (3+, spin 1), 8.33 eV for La on F (2+, spin 1), 9.05 eV for La on S (2+, spin 3/2), 4.68 eV for F on La (+, spin 1/2) and 12.13 eV for La on S (+). Where a defect costs more at a greater charge, by these energies it never takes that charge with the Fermi level in the gap. For F on Sr (+) and a lower form of F on La (4+) there is only a rough estimate from PBEsol, by which each would pin the Fermi level later. La on Sr (+) has 8 F at 2.43 Å, where Sr had 8 F at 2.49 Å.", "n-type limit: −0.48 eV, counted from the conduction-band bottom into the gap, and so inside the band. Only with the Fermi level there would interstitial F (−) cost nothing. In a gap this wide, the error in that edge leaves it open whether n-type doping is hindered. This is in the growth that favours n-type doping most, with chemical potentials, counted from the elements at 0 K, of −1.71 eV for Sr, −1.52 eV for La, −3.35 eV for S and −5.51 eV for F, in equilibrium with solid SrF₂ from the Materials Project, solid LaSF from the Materials Project, solid LaS from the Materials Project and solid La₂SF₄ from OQMD.", "In that growth, with the Fermi level at the conduction-band bottom, the formation energies, in the order in which the acceptors would pin it, are 0.48 eV for interstitial F (−), 0.58 eV for Sr on La (−), 3.20 eV for F on Sr (3−), 4.33 eV for F on La (4−), 2.22 eV for the Sr vacancy (2−), 3.39 eV for the La vacancy (3−), 6.79 eV for S on La (5−), 3.07 eV for interstitial S (2−), 7.38 eV for S on La (4−, spin 1/2), 5.80 eV for F on La (3−, spin 1/2), 2.07 eV for S on F (−), 7.36 eV for S on Sr (3−, spin 1/2), 5.01 eV for the La vacancy (2−, spin 1/2), 9.12 eV for S on La (3−), 7.54 eV for F on La (2−), 9.07 eV for S on La (2−, spin 1/2), 9.35 eV for S on Sr (2−), 9.10 eV for S on La (−), 9.46 eV for F on La (−, spin 1/2) and 10.85 eV for S on Sr (−, spin 1/2). Where a defect costs more at a greater charge, by these energies it never takes that charge with the Fermi level in the gap. For F on Sr (−) and S on Sr (4−) there is only a rough estimate from PBEsol, by which each would pin the Fermi level later. Interstitial F (−) has 1 La at 2.53 Å, 8 F at 2.55 to 2.80 Å and 4 Sr at 2.78 to 2.83 Å.", "HSE06 often falls short in a gap this wide. DD-RSH-CAM, a hybrid whose exact exchange follows the crystal's screening in r²SCAN, puts the band edges 3.5 eV apart, by our DFT code and without spin–orbit coupling. With its edges in place of HSE06's, the same defects would give a p-type limit of 1.27 eV and an n-type limit of −0.15 eV. In our tests on four oxides and nitrides, published n-type limits lay within about 0.2 eV of DD-RSH-CAM's, and three p-type ones between the two hybrids'.", "S on Sr (2+), S on Sr (+), S on La (3+) and S on La (2+) are left out, since each doesn't hold that charge here, and takes electrons from the valence band or from distant atoms. Sr on F (+), Sr on S (2+), the F vacancy (−), the S vacancy (2−), the S vacancy (−), Sr on F (−), Sr on S (2−), Sr on S (−), La on F (2−), La on F (−) and La on S (−) are left out, since each doesn't hold that charge here, and gives electrons to the conduction band or to distant atoms. F on Sr (3+) is left out, since it gave no energy, so a limit may in truth lie deeper in the gap. Whether a defect holds a charge was tested only in PBEsol or r²SCAN, so a state that is left out might be held with the Fermi level between r²SCAN's band edge and HSE06's. The n-type limit lies beyond r²SCAN's own band edge, so such a state could pin the Fermi level sooner. One of the runs for S on La (3−) gave no usable energy, so a cheaper form may have been missed. A hole or an electron in a wide orbital that is made of a band's own states is taken to move with that band's edge from r²SCAN to HSE06. The formation energies above include that change, which is 0.33 eV for F on La (3+, spin 1/2) and 0.36 eV for La on S (+)."]}, "run_times": {"this_property": ["Our DFT code, r²SCAN single point (9 atoms, 64 k-points): 6 s on 4 vCPUs (Intel Xeon).", "Our DFT code, HSE06 single point with band energies (9 atoms, 64 k-points, bands at 1 k-point): 9.2 min on 16 vCPUs (Intel Xeon).", "Our DFT code, r²SCAN single point with band energies (9 atoms, 147 k-points, bands at 4 k-points): 8 s on 4 vCPUs (Intel Xeon).", "Our DFT code, r²SCAN DFPT Γ-point phonons, permittivity and Born charges with their ground state (9 atoms, 100 k-points, further k-points of its own for the field's response): 20 s on 16 vCPUs (AMD EPYC).", "pydefect, finite-size charge corrections, 148 runs: 2 to 4 s each on 4 vCPUs, summing to 5.6 min.", "Our DFT code, r²SCAN DFPT permittivity and Born charges with their ground state (9 atoms, 100 k-points, further k-points of its own for the field's response): 11 s on 16 vCPUs (AMD EPYC).", "Our DFT code, RPA@r²SCAN dielectric matrix at one q-point with its ground state (9 atoms, 9 k-points, 679 empty bands, 150 eV screening cutoff): 14 s on 16 vCPUs (Intel Xeon).", "Our DFT code, DD-RSH-CAM single point (9 atoms, 64 k-points): 7.1 min on 16 vCPUs (Intel Xeon).", "Our DFT code, DD-RSH-CAM's screened stand-in single point with band energies (9 atoms, 64 k-points, bands at 1 k-point): 6.8 min on 16 vCPUs (Intel Xeon).", "Its runs, timed or not, include those on the perfect crystal, and any on an element, but not those behind its hull of competing phases."]}}